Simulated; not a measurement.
{"formula": "Ti6BTe2", "space_group": "P-62m", "property": "magnetic moments under pressure", "method": {"name": "r²SCAN, from cells of slightly less and more volume with the shape and atoms relaxed, at 0 K", "program": "dft", "known_error": "In our tests of r²SCAN on three strongly magnetic metals, the net moment's fall with pressure was within 12% of the measured one in two of them, but three times too small in YFe₂, and in 29 crystals whose d ln m/d ln V was 1 or more, another meta-GGA found no magnetic order in half, and typically differed by a factor of two in the rest."}, "notes": ["The values leave out spin–orbit coupling."], "caution": "Some of these results are doubtful; see the notes after them.", "structure": {"cell": {"a": 6.983, "c": 3.542}, "sites": [["Ti", "3f", 0.3763, 0, 0], ["Ti", "3g", 0.776, 0, 0.5], ["B", "1a", 0, 0, 0], ["Te", "2d", "1/3", "2/3", 0.5]], "relaxed_in": "r²SCAN", "starting_structure": "a guess, made by putting other elements into another crystal's structure, and relaxing or resizing it with learned potentials"}, "values": {"log_moment_slope_with_log_volume": 4.97, "hydrostatic_bulk_modulus_GPa": 126}, "ground_state": {"method": "r²SCAN", "program": "dft", "energy_above_hull_meV_per_atom": 32, "magnetic_order": "ferromagnetic", "kind_of_order_is_decided_in_this_method": false}, "notes_on_the_results": {"notes": ["With 2% less and more volume (steps of 0.02 in ln V), and the shape and atoms relaxed, in the same magnetic order, the pressure changes by +2.68 and −2.37 GPa, which is a bulk modulus of 126 GPa. Each 1% of volume changes a by 0.34% and c by 0.32%.", "The integral of the spin density's size, which is 0.14 μB per atom, changes by −8.88% when squeezed and by +11.02% when stretched, so d ln m/d ln V is 4.97. The net moment changes by −0.100 and +0.126 μB per formula unit.", "Its elastic constants didn't settle whether the structure is mechanically stable, and these results are for it with its symmetry kept.", "The remaining notes are on the crystal's structure and ground state.", "The magnetic order is undecided, since the lowest states are too close to rank with confidence. DFT often gives a metal weak moments that the real one lacks, so this one's may not be real."]}, "run_times": {"this_property": ["r²SCAN relaxation in a fixed cell, 7 runs (9 atoms, 686 k-points, spin-polarised): from 29 s (3 steps) to 43 s (4 steps) on 16 vCPUs (AMD EPYC), summing to 4.1 min."]}}